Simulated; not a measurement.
{"formula": "V4Mn3Ni", "space_group": "Pmmm", "property": "plasma frequency and Fermi velocity", "method": {"name": "r²SCAN", "program": "The DFT code and BoltzTraP2 26.3.1", "known_error": "In our tests on 28 metals, its plasma frequencies missed the measured ones by 13% in the median and were mostly too high, most of all in the magnets Fe and FeSn, at 1.7 and 2.6 times the measured."}, "notes": ["BoltzTraP2 interpolated the bands from 2142 irreducible k-points. The sums over the Fermi surface are at 300 K, without spin–orbit coupling. The plasma frequency is Drude's, unscreened. All electrons are taken to have one mean free path λ, which isn't calculated. Correlations that make electrons heavier are left out.", "These are the figures of the magnetic order that is given, and can change much with that order.", "The remaining notes are on the crystal's structure and ground state.", "r²SCAN can give a metal moments that are too large, or that the real one lacks, and can choose the wrong order.", "r²SCAN's large moments on V made several metals' volumes over 5% too large in our tests."], "structure": {"cell": {"a": 2.997, "b": 4.164, "c": 8.325}, "sites": [["V", "1a", 0, 0, 0], ["V", "1c", 0, 0, 0.5], ["V", "2r", 0, 0.5, 0.2545], ["Mn", "1f", 0.5, 0.5, 0], ["Mn", "2s", 0.5, 0, 0.2534], ["Ni", "1h", 0.5, 0.5, 0.5]], "relaxed_in": "r²SCAN", "starting_structure": "a calculated one from the Alexandria database"}, "values": {"plasma_frequency_eV": 4.37, "rms_fermi_velocity_1e5_m_per_s": 3.68, "resistivity_times_mean_free_path_1e-16_ohm_m2": 11.0, "lowest_plasma_frequency_eV": 4.03, "highest_plasma_frequency_eV": 4.71, "resistivity_times_mean_free_path_along_best_axis_1e-16_ohm_m2": 9.55, "resistivity_times_mean_free_path_along_worst_axis_1e-16_ohm_m2": 12.8, "spin_polarisation_of_current_percent": -64}, "ground_state": {"method": "r²SCAN", "program": "dft", "energy_above_hull_meV_per_atom": 56, "magnetic_order": "ferrimagnetic"}, "notes_on_the_results": {"notes": ["The plasma frequency is 4.71 eV along a, 4.34 along b and 4.03 along c, with a root mean square of 4.37.", "The resistivity times λ is 9.55 × 10⁻¹⁶ Ω m² along a, 11.1 along b and 12.8 along c, with a harmonic mean of 11.0.", "The mean plasma frequency is 1.85 eV for the majority spin and 3.96 eV for the minority spin, which add in squares. In these sums the two spins have 0.34 and 0.36 states per eV and atom, with root-mean-square velocities of 2.23 and 4.65 × 10⁵ m/s. With one relaxation time, the current's spin polarisation is 64%, in favour of the minority spin."]}, "run_times": {"this_property": ["r²SCAN single point with band energies, 11 runs (8 atoms, 800 k-points, spin-polarised): from 19 s (bands at 536 k-points) to 43 s (bands at 320 k-points) on 16 vCPUs, summing to 4.8 min.", "BoltzTraP2, band interpolation and Boltzmann transport, 4 runs (8 atoms): from 9 s (15 bands, 138 irreducible k-points) to 39 s (16 bands, 2,142 irreducible k-points) on 4 vCPUs (Intel Xeon), summing to 71 s.", "Together these used 81 vCPU-minutes."]}}